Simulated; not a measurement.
{"formula": "HfCo4Pd", "space_group": "F-43m", "property": "magnetic ground state among collinear orders", "method": {"name": "r²SCAN", "program": "dft", "known_error": "On metals of V to Ni other than oxides and halides in our tests, it told rightly whether a magnet has a net moment or is an antiferromagnet in 82 of 96, made strong magnets' net moments 14% too large on average, and gave moments to 13 of 22 that have no magnetic order. Its competing phases and elements may have used any of our builds. Put on one zero, their energies agreed within 0.13 meV per atom in nine of ten, but about one magnetic run in fifty ended in another state."}, "notes": ["The moments are spins alone, and a site's is that within a sphere whose radius is about 0.4 of its atom's shortest bond.", "The values with spin–orbit coupling rest on a further run, with no atom moved and the spins started along c. All the others leave it out.", "Moments that are too large can reverse the polarisation's sign, as they do in iron.", "r²SCAN puts the magnetic metals Cr, Fe and Co too low in energy beside many of their compounds, so one that has been made can seem unstable, most of all where that element is among its competing phases.", "In our tests r²SCAN made most magnetic metals' net moments too large, a few by over half. A weak moment can be several times too large, and even a large one may not be real."], "caution": "Some of these results are doubtful; see the notes after them.", "structure": {"cell": {"a": 6.775}, "sites": [["Hf", "4a", 0, 0, 0], ["Co", "16e", 0.6252, 0.6252, 0.6252], ["Pd", "4c", 0.25, 0.25, 0.25]], "relaxed_in": "r²SCAN", "starting_structure": "a calculated one from the Alexandria database"}, "values": {"magnetic_order": "ferromagnetic", "kind_of_order_is_decided_in_this_method": true, "net_moment_μB_per_formula_unit": 6.33, "magnetisation_T": 0.95, "site_moments_μB": {"Hf": -0.35, "Co": 1.83, "Pd": 0.1}, "spin_polarisation_at_fermi_level_percent": -64, "with_spin_orbit": {"sizes_of_spin_moments_μB": {"Hf": 0.35, "Co": 1.83}, "net_spin_moment_μB_per_formula_unit": 6.35}, "without_it_on_the_same_k_points": {"sizes_of_spin_moments_μB": {"Hf": 0.35, "Co": 1.83}, "net_spin_moment_μB_per_formula_unit": 6.35}, "list_of_orders": [{"order": "parallel spins", "energy_meV_per_magnetic_atom": 0}, {"order": "spins opposed in 1/4 of the Co–Co pairs at 2.40 Å and half at 4.15 Å", "energy_meV_per_magnetic_atom": 112}, {"order": "spins opposed in 1/3 of the Co–Co pairs at 2.40 Å and 2/3 at 4.15 Å", "energy_meV_per_magnetic_atom": 126}, {"order": "spins opposed in 2/3 of the Co–Co pairs at 2.40 Å and 1/3 at 4.15 Å", "energy_meV_per_magnetic_atom": 254}]}, "ground_state": {"method": "r²SCAN", "program": "dft", "energy_above_hull_meV_per_atom": 70}, "notes_on_the_results": {"notes": ["By their coarse meshes of k-points, the list's energies can be several meV off.", "The polarisation is averaged over about 0.1 eV, and is negative since it favours the minority spin.", "The opposed moments on Hf are too small to count in the order's name, and over 0.5 μB they would make it ferrimagnetic.", "This is the lowest state found from nine collinear starts. The list's distances and energies, per Co, are from rougher runs with fewer k-points, on the structure relaxed from parallel spins. With the two compared states relaxed and with the full k-points, the best other state lies 94 meV per Co higher. The list leaves out further states, from +137 up."]}}